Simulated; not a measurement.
{"film": "amorphous In–Zn oxide (In:Zn = 1:2)", "defect": "two H in an oxygen vacancy", "method": "Plane-wave PAW DFT in VASP 6.6.1, with the potentials In_d, Ga_d_GW, Zn, O and H, at 450 eV, in a periodic amorphous cell of about 72 metal atoms, made self-consistent at the one k-point (¼, ¼, ¼). Each run begins with a rough one in PBEsol, which in a charged cell gives a BRMIX warning, as it starts from neutral atoms. Every run is a single point at a structure that r²SCAN relaxed in our DFT code, in a cell that a learned potential had quenched. A defect's structure is a minimum from a search about one site. It needn't be the lowest there, nor its charge the stable one. The cell has one defect for about 100 O, and a uniform background cancels any charge. Its O are matched to the perfect film's by the least movement, which also names any vacant site, and a distance from the defect is from the nearest of that site and its H. r²SCAN and LAK are meta-GGAs, and HSE06 is a screened hybrid. A quadrupole coupling, as NMR sees it, is C_Q = eQV_zz/h, where V_zz is the largest principal value in size of the electric field gradient at the nucleus, with the atoms at rest and no spin. η is that tensor's asymmetry, from 0 to 1, and near 1 the sign of C_Q means little. Q is 2.85783 for ²H, −25.58 for ¹⁷O, 772 for ¹¹⁵In, 107 for ⁷¹Ga and 122 for ⁶⁷Zn, in mb (Pyykkö, Mol. Phys. 116, 1328, 2018), the last good to 8%. The cores are frozen, so their polarisation is left out. The atoms described are any H, any hydroxyl's O, the nearest metal to any H on metal and, where electrons are trapped, the nearby metal or pair of metals whose spheres gain most s electrons in r²SCAN. Beside an H, those must also match the metals that hold the electrons in our DFT code. If that leaves no O or no metal, the most changed one is added, which is that within 4 Å whose 1s level the defect moves most, up or down. In, Ga and Zn count as bonded to O within 2.65, 2.35 and 2.5 Å, and to H within 2.45, 2.2 and 2.25, and H to O within 1.3.", "film's_making": "The film is modelled by 7 cubic, periodic and stoichiometric cells of 156 atoms, with no surface and no hydrogen of their own. A learned potential cooled each from a melt, at 10 K/ps from 1,900 to 700 K, at no pressure. 1 more of this film's cells was dropped for beginning to crystallise. r²SCAN relaxed the cells to zero pressure, though a cube keeps a shear stress of about 1 GPa, and aged them: it put a vacancy (neutral, and +2) or a proton at each O, or a hydride beside each metal atom, relaxed, undid that and relaxed again, and kept any form that was over 0.04 eV lower with no O–O or metal–metal bond. A wider search can still find lower ones. A sputtered or ALD film isn't made so, and its structure may differ.", "known_errors": "Against PySCF's r²SCAN with all electrons in 11 small molecules, the gradients at In, Ga and Zn were on average 10 to 12% too small with the usual potentials, and 2 to 4% with semicore ones, which free the next s and p shells. With either they were about 4% too small at O, and 3% too large at H. In four cells of amorphous InGaZnO₄, semicore potentials raised In's by 10%, Ga's by 9% and Zn's by 4%. No value here is corrected for that. In five defects' cells with the usual potentials, a cutoff of 600 eV or four k-points moved an element's in r²SCAN by under 1% on average. No larger cell was tried, and no second code has repeated a film.", "lab_check": "Against seven measured couplings of Zn, Ga and O in crystalline oxides and hydroxides, r²SCAN's median miss was 20%, which misses our bar of 15%, LAK's 20% and HSE06's 18%. r²SCAN's were 20 to 26% too small at three Ga, 43% at the one Zn, and up to 17% too large at three O. With semicore potentials, which we tried afterwards, its median miss was 18%. We found none at In or H, or in a film.", "series": "Quadrupole couplings: pairs of H in oxygen vacancies in amorphous In–Zn oxide (In:Zn = 1:2)", "cell": {"name": "cell 6, site 146", "atoms_with_no_defect": "In24 Zn48 O84", "side_Å": 12.61, "film's_density_g/cm³": 6.17}, "charge": "0", "hydrogen_is": "two H on metals", "metals_about_the_vacant_site_in_the_perfect_film": "In2Zn2", "atoms_within_4_Å_of_the_defect_or_described_below,_by_their_numbers_in_this_cell,_xyz_in_Å": "the vacant site: -0.74 -1.22 -1.22; H 155: 0.00 0.00 0.00; H 156: -0.40 -1.18 -2.06; Zn 60: -1.86 -0.84 -2.68; In 14: 0.43 -0.36 1.75; In 19: 0.63 0.65 -1.79; Zn 71: -0.53 -3.39 -3.33; Zn 31: 0.03 -3.42 0.01; O 128: -3.22 -0.36 -1.31; O 143: 1.33 2.23 -0.53; O 111: -1.77 -0.47 2.00; O 86: 1.16 0.24 -3.79; In 4: -2.90 -1.40 0.48; O 75: 2.52 -0.36 -1.07; O 136: 1.07 -2.25 1.22; O 115: -2.34 -2.71 -3.44; O 93: -1.17 1.77 -1.91; O 92: -1.98 -3.26 0.56; O 134: 0.09 1.73 2.46; Zn 45: 2.79 1.19 0.23; O 138: 1.43 -3.12 -3.62; O 103: -0.47 -4.31 -1.62; O 81: -2.20 -0.24 -4.50; In 9: 0.01 3.08 0.80; Zn 55: 2.59 -1.95 -0.03; O 87: 2.54 0.40 1.98; Zn 24: 2.28 -1.35 -4.05; O 73: -2.05 2.62 0.82; In 15: -3.12 1.90 -0.97; In 5: -2.01 1.54 2.84; Zn 44: -2.22 -2.12 -5.32", "nuclei": [{"nucleus": "²H of atom 155", "is": "an H on metal", "neighbours_(and_how_many_O_each_metal_has)": "In at 1.84 Å (5 O), In at 2.00 Å (4 O); nearest O at 2.65 and 2.71 Å", "C_Q_MHz": {"r²SCAN": 0.063, "LAK": 0.066, "HSE06": 0.065}, "η": {"r²SCAN": 0.12, "LAK": 0.12, "HSE06": 0.12}}, {"nucleus": "²H of atom 156", "is": "an H on metal", "neighbours_(and_how_many_O_each_metal_has)": "Zn at 1.62 Å (3 O), In at 2.12 Å (4 O); nearest O at 2.73 and 2.83 Å", "C_Q_MHz": {"r²SCAN": 0.049, "LAK": 0.05, "HSE06": 0.05}, "η": {"r²SCAN": 0.51, "LAK": 0.52, "HSE06": 0.52}}, {"nucleus": "¹⁷O of atom 143", "is": "the most changed O within 4 Å", "neighbours_(and_how_many_O_each_metal_has)": "Zn at 1.95 Å (4 O), In at 2.06 Å (5 O), In at 2.13 Å (4 O)", "from_the_defect_Å": 2.65, "in_the_perfect_film": "Zn at 1.99 Å (4 O), In at 2.10 Å (5 O), In at 2.10 Å (5 O), In at 2.27 Å (6 O)", "moved_from_there_Å": 1.25, "in_the_perfect_film_in_r²SCAN": {"C_Q_MHz": -1.92, "η": 0.7}, "C_Q_MHz": {"r²SCAN": 3.6, "LAK": 3.31, "HSE06": 3.76}, "η": {"r²SCAN": 0.92, "LAK": 0.94, "HSE06": 0.93}}, {"nucleus": "¹¹⁵In of atom 14", "is": "the nearest metal to an H on metal", "neighbours": "O at 2.06, 2.19, 2.22, 2.24 and 2.25 Å; H at 1.84 Å; nearest metal In at 3.02 Å", "from_the_defect_Å": 1.84, "in_the_perfect_film": "O at 2.05, 2.16, 2.21, 2.22, 2.25 and 2.27 Å; nearest metal In at 3.00 Å", "moved_from_there_Å": 0.18, "in_the_perfect_film_in_r²SCAN": {"C_Q_MHz": 160, "η": 0.63}, "C_Q_MHz": {"r²SCAN": 162, "LAK": 162, "HSE06": 166}, "η": {"r²SCAN": 0.34, "LAK": 0.36, "HSE06": 0.34}}, {"nucleus": "⁶⁷Zn of atom 60", "is": "the nearest metal to an H on metal", "neighbours": "O at 1.95, 1.99 and 2.07 Å; H at 1.62 Å; nearest metal Zn at 2.95 Å", "from_the_defect_Å": 1.62, "in_the_perfect_film": "O at 1.94, 1.95, 1.99 and 2.02 Å; nearest metal Zn at 2.94 Å", "moved_from_there_Å": 0.2, "in_the_perfect_film_in_r²SCAN": {"C_Q_MHz": 21.3, "η": 0.97}, "C_Q_MHz": {"r²SCAN": 18.4, "LAK": 19.0, "HSE06": 18.9}, "η": {"r²SCAN": 0.68, "LAK": 0.67, "HSE06": 0.71}}], "other_atoms_within_4_Å": {"columns": "the atom (and its neighbours), its distance from the defect in Å, C_Q in MHz in the perfect film in r²SCAN, the same here in r²SCAN, LAK and HSE06, and η here in r²SCAN", "rows": ["In 19 (4 O and 2 H, was 5 O) 2.00 -180 195 193 207 0.96", "Zn 71 (4 O) 2.55 17.4 -17.8 -18.1 -18.7 0.95", "Zn 31 (5 O, was 4 O) 2.63 -18.7 -24.8 -25.2 -25.9 0.87", "O 128 (In2Zn2) 2.63 2.00 -2.12 -2.06 -2.26 0.05", "O 111 (In3Zn, was In3) 2.71 3.50 -3.61 -3.40 -3.83 0.94", "O 86 (InZn2) 2.73 3.56 3.60 3.29 3.79 0.28", "In 4 (4 O, was 5 O) 2.75 -146 -110 -109 -117 0.23", "O 75 (InZn3) 2.76 -2.12 -2.06 -1.92 -2.18 0.80", "O 136 (InZn3) 2.78 -2.08 1.44 1.36 1.51 0.82", "O 115 (Zn4) 2.83 -3.83 -3.87 -3.71 -3.98 0.54", "O 93 (In3) 2.86 4.61 4.98 4.61 5.27 0.24", "O 92 (InZn3) 2.98 -3.28 -3.46 -3.23 -3.71 0.39", "O 134 (In4) 3.01 -2.82 2.06 1.92 -2.20 0.98", "Zn 45 (4 O) 3.04 -19.1 -18.8 -19.2 -19.8 0.23", "O 138 (InZn3) 3.09 -1.05 -1.15 -1.17 -1.18 0.70", "O 103 (InZn3) 3.12 -3.17 -3.09 -2.97 -3.22 0.85", "O 81 (InZn3) 3.18 -2.67 -2.38 -2.22 -2.53 0.70", "In 9 (5 O) 3.18 293 276 272 295 0.89", "Zn 55 (4 O) 3.24 24.8 23.3 23.8 23.9 0.59", "O 87 (In2Zn2) 3.24 1.68 1.93 1.86 1.99 0.30", "Zn 24 (4 O) 3.34 15.8 -16.1 -16.5 -16.8 0.88", "O 73 (In4) 3.43 2.08 2.12 1.95 2.27 0.54", "In 15 (6 O) 3.78 -148 -173 -172 -184 0.60", "In 5 (6 O) 3.81 -200 -183 -181 -191 0.95", "Zn 44 (4 O) 3.85 28.1 27.7 28.2 28.1 0.15"]}, "run_times": ["r²SCAN ground state, with core levels and field gradients, in VASP, 2 runs (156 to 157 atoms): 397 to 526 s each on 16 vCPUs (AMD EPYC).", "LAK ground state, with core levels and field gradients, in VASP (157 atoms): 672 s on 16 vCPUs (Intel Xeon).", "HSE06 ground state, with core levels and field gradients, in VASP (157 atoms): 2,510 s on 16 vCPUs (AMD EPYC)."]}